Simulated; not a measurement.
{"formula": "RbHoSe2", "space_group": "R-3m", "property": "Seebeck coefficient against doping and temperature", "of": {"carriers": "electrons"}, "method": {"name": "Boltzmann equation at a constant relaxation time, on r²SCAN's bands with spin–orbit coupling and without rVV10", "program": "VASP 6.6.1 and BoltzTraP2 26.3.1", "known_error": "In our only tests with gaps over 1 eV in r²SCAN, on three oxides and TiCoSb, whose gaps reach 2.2 eV, it fell short of all 14 measured coefficients, typically by a third."}, "notes": ["The bands are VASP's, with its own PAW files, since our DFT code can't give spin–orbit coupling with the PAW files that we made to hold 4f in the core. So their gap without the coupling can differ from the ground state's.", "BoltzTraP2 interpolated the bands from 285 k-points that symmetry leaves distinct, and misses further points near the edges by about 1 meV.", "Each mass is that of one parabolic band with as many electrons and the same conductivity or Seebeck coefficient.", "The values without an axis are for grains of all orientations side by side.", "While one sign of carrier conducts, the coefficient depends on how the relaxation time changes with energy, and not on its length. The second set of values has scattering in proportion to the density of states, which in doped crystals missed measurements by more, nearly always falling short, and sometimes had the wrong sign.", "The highest power factor is sought among the dopings of 10¹⁷ to 10²¹ per cm³ that give the coefficient the carriers' own sign, and leave the Fermi level within 0.5 eV of the gap.", "Doping only moves the Fermi level in the static crystal's bands, which is crude at 10²¹ per cm³. Phonon drag and polarons are left out, and whether the crystal can be so doped or so heated isn't calculated.", "The remaining notes are on the crystal's structure and ground state.", "Ho is calculated as trivalent, with its 4f electrons held in the core, so their moment and levels are left out. Its PAW file is pslibrary's, regenerated with an added f projector that was set by agreement with VASP.", "The gap in r²SCAN+rVV10 is usually too narrow, but the 4f levels that are left out, above all Pr's and Tb's, can really lie inside a wide gap, and make the real one narrower still."], "structure": {"cell": {"a": 4.168, "c": 23.672}, "sites": [["Rb", "3a", 0, 0, 0], ["Ho", "3b", 0, 0, 0.5], ["Se", "6c", 0, 0, 0.2321]], "relaxed_in": "r²SCAN+rVV10", "starting_structure": "a measured one from the Crystallography Open Database"}, "values": {"net_doping_per_cm3": [1e+18, 1e+19, 1e+20, 1e+21], "seebeck_coefficient_microvolt_per_K": {"300 K": [-529, -332, -151, -41], "600 K": [-620, -423, -231, -81], "900 K": [-675, -477, -282, -114]}, "seebeck_coefficient_with_scattering_by_density_of_states_microvolt_per_K": {"300 K": [-477, -283, -112, -20], "600 K": [-568, -371, -182, -43], "900 K": [-620, -422, -229, -69]}, "seebeck_coefficient_by_axis_microvolt_per_K": {"a": {"300 K": [-529, -333, -152, -43], "600 K": [-622, -425, -233, -85], "900 K": [-679, -481, -287, -121]}, "c": {"300 K": [-526, -330, -148, -35], "600 K": [-614, -416, -223, -65], "900 K": [-661, -462, -267, -89]}}, "conductivity_over_relaxation_time_1e18_per_ohm_m_s": {"300 K": [0.055, 0.55, 5.4, 48], "600 K": [0.053, 0.53, 5.2, 47], "900 K": [0.05, 0.5, 5.0, 45]}, "conductivity_over_relaxation_time_by_axis_1e18_per_ohm_m_s": {"a": {"300 K": [0.062, 0.62, 6.1, 56], "600 K": [0.06, 0.6, 6.0, 55], "900 K": [0.058, 0.58, 5.8, 54]}, "c": {"300 K": [0.041, 0.41, 4.0, 32], "600 K": [0.038, 0.38, 3.7, 30], "900 K": [0.034, 0.34, 3.4, 27]}}, "fermi_level_above_the_conduction_band_bottom_eV": {"300 K": [-0.09, -0.03, 0.05, 0.25], "600 K": [-0.24, -0.12, 0.01, 0.24], "900 K": [-0.42, -0.24, -0.05, 0.23]}, "conductivity_mass_in_electron_masses": {"300 K": [0.51, 0.51, 0.52, 0.59], "600 K": [0.53, 0.54, 0.54, 0.6], "900 K": [0.56, 0.56, 0.57, 0.62]}, "seebeck_mass_in_electron_masses": {"300 K": [1.3, 1.3, 1.3, 1.4], "600 K": [1.3, 1.3, 1.3, 1.4], "900 K": [1.4, 1.4, 1.4, 1.4]}, "highest_power_factor_over_relaxation_time_1e10_W_per_m_K2_s": {"300 K": 12, "600 K": 34, "900 K": 61}, "doping_at_that_power_factor_per_cm3": {"300 K": 1e+20, "600 K": 4e+20, "900 K": 7e+20}, "seebeck_coefficient_at_that_power_factor_microvolt_per_K": {"300 K": -133, "600 K": -136, "900 K": -138}, "gap_of_these_bands_eV": 2.14}, "ground_state": {"method": "r²SCAN+rVV10", "program": "our DFT code", "energy_above_hull_meV_per_atom": 0, "magnetic_order_without_4f_moments": "none"}, "notes_on_the_results": {"notes": ["The bands have a gap of 2.14 eV, against a gap of 2.31 eV without spin–orbit coupling. The 4f electrons of Ho are held in the core. That leaves out their moments, which would scatter the carriers, and their levels, which may lie in the gap and trap them.", "Within 0.3 eV of their bottom, the conduction bands have minima at the zone-boundary point k = (0, 0.5, 1) (3 valleys). Here k is in the reciprocal axes of the conventional cell. Valleys with a barrier of under 15 meV between them count as one."]}, "run_times": {"this_property": ["VASP, r²SCAN single point, 2 runs (4 atoms): 18 s (49 k-points, light settings) and 57 s (196 k-points) on 4 vCPUs.", "VASP, r²SCAN single point with band energies (4 atoms, 100 k-points, bands at 88 k-points): 73 s on 4 vCPUs (AMD EPYC).", "VASP, r²SCAN+SOC single point with band energies, 3 runs (4 atoms, 100 k-points): from 7.7 min (bands at 48 k-points) to 19 min (bands at 149 k-points) on 4 vCPUs, summing to 43 min.", "BoltzTraP2, band interpolation and Boltzmann transport (4 atoms, 4 bands, 285 irreducible k-points): 4 s on 4 vCPUs (AMD EPYC).", "BoltzTraP2, band interpolation and search for valleys (4 atoms, 4 bands, 285 irreducible k-points): 3 s on 4 vCPUs (AMD EPYC).", "Together these used 3.0 vCPU-hours."]}}